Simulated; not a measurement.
{"formula": "TiNi4Rh", "space_group": "P6/mmm", "property": "plasma frequency and Fermi velocity", "method": {"name": "r²SCAN", "program": "The DFT code and BoltzTraP2 26.3.1", "known_error": "In our tests on 28 metals, its plasma frequencies missed the measured ones by 13% in the median and were mostly too high, most of all in the magnets Fe and FeSn, at 1.7 and 2.6 times the measured."}, "notes": ["BoltzTraP2 interpolated the bands from 210 irreducible k-points. The sums over the Fermi surface are at 300 K, without spin–orbit coupling. The plasma frequency is Drude's, unscreened. All electrons are taken to have one mean free path λ, which isn't calculated. Correlations that make electrons heavier are left out.", "These are the figures of the magnetic order that is given, and can change much with that order."], "caution": "The crystal's structure or ground state is in some doubt; see the notes after the results.", "structure": {"cell": {"a": 4.047, "c": 4.985}, "sites": [["Ti", "1a", 0, 0, 0], ["Ni", "4h", "1/3", "2/3", 0.2541], ["Rh", "1b", 0, 0, 0.5]], "relaxed_in": "r²SCAN", "starting_structure": "a calculated one from the Alexandria database"}, "values": {"plasma_frequency_eV": 3.56, "rms_fermi_velocity_1e5_m_per_s": 2.48, "resistivity_times_mean_free_path_1e-16_ohm_m2": 11.8, "lowest_plasma_frequency_eV": 2.93, "highest_plasma_frequency_eV": 3.84, "resistivity_times_mean_free_path_along_best_axis_1e-16_ohm_m2": 10.2, "resistivity_times_mean_free_path_along_worst_axis_1e-16_ohm_m2": 16.9, "spin_polarisation_of_current_percent": -17}, "ground_state": {"method": "r²SCAN", "program": "dft", "energy_above_hull_meV_per_atom": 84, "magnetic_order": "ferromagnetic"}, "notes_on_the_results": {"notes": ["The plasma frequency is 3.84 eV in the ab plane and 2.93 along c, with a root mean square of 3.56.", "The resistivity times λ is 10.2 × 10⁻¹⁶ Ω m² in the ab plane and 16.9 along c, with a harmonic mean of 11.8.", "The mean plasma frequency is 2.30 eV for the majority spin and 2.72 eV for the minority spin, which add in squares. In these sums the two spins have 0.08 and 0.84 states per eV and atom, with root-mean-square velocities of 5.30 and 1.99 × 10⁵ m/s. With one relaxation time, the current's spin polarisation is 17%, in favour of the minority spin.", "The remaining notes are on the crystal's structure and ground state.", "DFT often gives a metal weak moments that the real one lacks, so this one's may not be real."]}, "run_times": {"this_property": ["r²SCAN single point with band energies (6 atoms, 1,440 k-points, bands at 114 k-points, spin-polarised): 20 s on 4 vCPUs (AMD EPYC).", "r²SCAN single point with band energies, 2 runs (6 atoms, 1,440 k-points, spin-polarised): 10 s (bands at 210 k-points) and 13 s (bands at 320 k-points) on 16 vCPUs (AMD EPYC).", "BoltzTraP2, band interpolation and Boltzmann transport, 2 runs (6 atoms, 13 bands): 9 s (114 irreducible k-points) and 9 s (210 irreducible k-points) on 4 vCPUs (AMD EPYC).", "Together these used 8.7 vCPU-minutes."]}}